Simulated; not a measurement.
{"formula": "Ta5MnFe4", "space_group": "P4/mmm", "property": "optical response and colour of a metal", "method": {"name": "r²SCAN", "program": "dft", "known_error": "In our tests on 21 metals, its reflectance near 633 nm missed the measured one by 4 percentage points in the median, but by 19 to 28 in copper, TiN and AuAl₂, and in an earlier test by 38 in VN."}, "notes": ["The spectrum is that of independent particles, without local fields or spin–orbit coupling. The free electrons' damping isn't calculated, but taken as 0.1 eV. The transitions between bands are smeared by 0.1 eV, and their lifetimes, which would smooth peaks and dips, are left out.", "A reflectance is a flat surface's at normal incidence, and the colour is that of its mirror reflection in daylight. They and ε are means over polarisations. The film is free-standing and has that mean ε, and the sunlight is AM1.5G. The sphere is far smaller than the wavelength, and a value for a range is a mean over photon energy.", "These are the figures of the magnetic order that is given, and can change much with that order. The plasma energy and colour can be far off if the moments are false.", "The lowest plasmon is taken as the first energy at which ε₁ rises through zero with an ε₂ under 2, or under 5 if that zero is sharp. The strongest peak of energy loss can lie far higher. Over 8 eV ε₁ often grazes zero, so the plasmon can be many eV wide, and another zero could have counted. Its energy hasn't been tested against measurement.", "The remaining notes are on the crystal's structure and ground state.", "r²SCAN puts the magnetic metals Cr, Fe and Co too low in energy beside many of their compounds, so one that has been made can seem unstable, most of all where that element is among its competing phases.", "r²SCAN can give a metal moments that are too large, or that the real one lacks, and can choose the wrong order."], "values": {"unscreened_plasma_energy_of_free_electrons_eV": 4.43, "least_unscreened_plasma_energy_over_polarisations_eV": 3.79, "polarisation_of_plasmon_and_onset": "across c", "lowest_plasmon_eV": 21.13, "interband_onset_eV": null, "reflectance_percent": {"450 nm": 55, "550 nm": 55, "633 nm": 54, "650 nm": 54}, "permittivity_at_633_nm": {"ε1": 11, "ε2": 27}, "interband_ε2": {"0.5 eV": 47, "0.75 eV": 25, "1 eV": 23, "1.25 eV": 28, "1.5 eV": 27, "2 eV": 28, "3 eV": 23, "5 eV": 15}, "colour_CIELAB": {"L*": 79, "a*": 0, "b*": 0, "C*": 0}, "sunlight_absorbed_by_an_opaque_piece_percent": 43, "daylight_through_a_10_nm_film_percent": 16, "width_of_hyperbolic_range_eV": 0.0, "absorption_of_a_small_sphere_in_water_um2_per_um3": {"400 to 700 nm": 9.4, "700 to 1350 nm": 4.5}, "mean_interband_ε2_from_800_to_2500_nm": 27}, "structure": {"cell": {"a": 3.056, "c": 15.31}, "sites": [["Ta", "1a", 0, 0, 0], ["Ta", "2g", 0, 0, 0.2005], ["Ta", "2g", 0, 0, 0.4009], ["Mn", "1d", 0.5, 0.5, 0.5], ["Fe", "2h", 0.5, 0.5, 0.1004], ["Fe", "2h", 0.5, 0.5, 0.3016]], "relaxed_in": "r²SCAN", "starting_structure": "a calculated one from the Alexandria database"}, "ground_state": {"method": "r²SCAN", "program": "dft", "energy_above_hull_meV_per_atom": 38, "magnetic_order": "ferromagnetic"}, "notes_on_the_results": {"notes": ["The free electrons' plasma energy is 4.43 eV (4.7 across c and 3.8 along c). The plasmon is given for light polarised across c, where the crystal conducts best. That polarisation's ε₁ first rises through zero at 0.93 eV, but with an ε₂ of 25 that is too damped to count as a plasmon. The lowest zero that is sharp, or has little loss, is the plasmon at 21.13 eV.", "For light polarised across c, the ε₂ of the transitions between bands is already over 1 at 0.3 eV, the lowest energy that is looked at, so no onset is given. A clear window, in which it stays under 1 just above the plasmon, is looked for only where the plasmon lies under 5 eV.", "The absorption of a small sphere of it in water has no strong, clear peak between 0.5 and 5 eV, but rises to 36 μm² per μm³ by 5 eV. The sphere's plasmon needs ε₁ near −3.5 and a small ε₂.", "From 3.03 eV to 3.18 eV, ε₁ is negative for one polarisation and positive for another. But to count as hyperbolic it has to be larger in size than ε₂ in both, and no such range is 0.05 eV wide. Within that stretch it comes nearest at 3.10 eV, where ε is 0.27 + 22i across c and −0.29 + 21i along c."]}, "run_times": {"this_property": ["r²SCAN single point with independent-particle optics (10 atoms, 676 k-points, 338-point k-mesh for the optics, 172 bands, k·p interpolation between the k-points, spin-polarised): 1.8 min on 16 vCPUs (AMD EPYC)."]}}